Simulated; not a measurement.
{"formula": "K4HgSb2", "space_group": "R-3m", "property": "band gap", "method": {"name": "HSE06, without phonons or spin–orbit coupling, but for the values that name the coupling", "program": "dft", "known_error": "In our tests on 150 semiconductors to which it gave 1 to 4 eV, HSE06 missed the measured gap by 0.3 eV on average, and was up to about 1 eV too narrow in ionic ones."}, "notes": ["The change that spin–orbit coupling makes to the gap is from HSE06 made self-consistent with it.", "In our tests on 16 gaps under 4 eV, HSE06 with the coupling was 0.2 eV narrower than measured on average, and it can be 1 eV narrower in an ionic crystal.", "Coordinates of k are in the reciprocal axes of the conventional cell."], "structure": {"cell": {"a": 5.957, "c": 29.637}, "sites": [["K", "6c", 0, 0, 0.2075], ["K", "6c", 0, 0, 0.3845], ["Hg", "3a", 0, 0, 0], ["Sb", "6c", 0, 0, 0.0895]], "relaxed_in": "r²SCAN+rVV10", "starting_structure": "a calculated one from the Open Quantum Materials Database"}, "values": {"band_gap_eV": 1.52, "gap_type": "indirect", "valence_top_at": "zone-boundary point k = (0, 0.5, 1)", "conduction_bottom_at": "Γ", "least_direct_gap_eV": 1.55, "least_direct_gap_at": "Γ", "band_gap_with_spin_orbit_eV": 1.38, "gap_type_with_spin_orbit": "direct, or nearly so", "least_direct_gap_with_spin_orbit_eV": 1.38}, "ground_state": {"method": "r²SCAN+rVV10", "program": "dft", "energy_above_hull_meV_per_atom": 0, "band_gap_eV": 1.22, "band_gap_with_spin_orbit_eV": 1.09, "magnetic_order": "none"}, "run_times": {"this_property": ["HSE06 single point with band energies (7 atoms, 49 k-points, bands at 5 k-points): 20 s on 16 vCPUs (AMD EPYC).", "HSE06 single point (7 atoms, 16 k-points): 7 s on 16 vCPUs (AMD EPYC).", "HSE06+SOC single point (7 atoms, 16 k-points): 31 s on 16 vCPUs (AMD EPYC).", "Together these used 15 vCPU-minutes."]}}